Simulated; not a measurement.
{"formula": "Y6GaS5", "space_group": "C2/m", "property": "orbital make-up of the electronic states", "method": {"name": "r²SCAN, with Löwdin's projections of the states", "program": "our DFT code", "known_error": "In our tests on 61 crystals, our DFT code and VASP agreed within 0.05 eV on a centre and 1 point on a share nine times in ten, but another choice of orbitals often changes a share by 10 to 60% of itself, and typically moves a centre by 0.1 eV, or by 0.3 for an early metal's d and 0.7 for a metal's p."}, "notes": ["Our DFT code projects the states on free atoms' orbitals, made orthogonal by Löwdin's method, and our own script averages over energy, so counts and shares are approximate.", "A shell's centre is the mean energy of the middle 80% of its filled states, over all its element's atoms, and its marks are the means around their 10% and 90% points. Its count includes its share of the bonds, so a formally empty shell has one too.", "Energies are from the Fermi level, and states are counted down to −17 eV. A shell may have gaps between its marks, so its centre is a mean and needn't be a level. Weight in a distant band can pull a mark far out, and the centre too.", "Densities of states are of both spins, and are converged to about 5%, except beside narrow peaks and in dips. Those at the Fermi level are averaged over about 0.1 eV, so beside a steep edge they take in its tail.", "The rest of the states lies in shells that aren't named, such as most elements' outer s, or in no orbital, as between the atoms. Most metals' empty p shells aren't projected on, so their neighbours' counts and shares take in part of that weight.", "The d shell of Y is wide enough to take in part of the neighbours' states, so its weight in the filled states and at the Fermi level can be too high."], "structure": {"cell": {"a": 6.875, "b": 11.872, "c": 6.861, "beta": 109.44}, "sites": [["Y", "4i", 0.2483, 0, 0.7515], ["Y", "8j", 0.2485, 0.1659, 0.2486], ["Ga", "2a", 0, 0, 0], ["S", "2d", 0, 0.5, 0.5], ["S", "4g", 0, 0.3338, 0], ["S", "4h", 0, 0.1678, 0.5]], "relaxed_in": "r²SCAN", "starting_structure": "a calculated one from the Alexandria database"}, "values": {"filled_shells": {"Y 4d": {"electrons_per_atom": 2.1, "centre_eV": null, "lower_mark_eV": null, "upper_mark_eV": -0.5}, "Ga 4s": {"electrons_per_atom": 1.2, "centre_eV": -6.36, "lower_mark_eV": -7.1, "upper_mark_eV": -5.0}, "Ga 4p": {"electrons_per_atom": 2.5, "centre_eV": -1.41, "lower_mark_eV": -3.6, "upper_mark_eV": -0.8}, "S 3p": {"electrons_per_atom": 4.7, "centre_eV": -5.29, "lower_mark_eV": -6.3, "upper_mark_eV": -4.5}}, "states_at_the_fermi_level_per_eV_per_atom": 0.33, "mean_states_per_eV_per_atom_in_ranges_from_the_fermi_level": {"−1.5 to 0 eV": 0.37, "−0.3 to 0 eV": 0.3, "0 to 0.3 eV": 0.37, "0 to 1.5 eV": 0.51}, "shares_at_the_fermi_level_percent": {"Y 4d": 78, "S 3p": 8, "Ga 4p": 6, "the rest": 7}, "states_at_the_fermi_level_per_eV_per_atom_of_its_element": {"Y 4d": 0.51, "Ga 4s": 0.003, "Ga 4p": 0.25, "S 3p": 0.063}}, "ground_state": {"method": "r²SCAN", "program": "our DFT code", "energy_above_hull_meV_per_atom": 3, "magnetic_order": "none"}, "notes_on_the_results": {"notes": ["Part of Y 4d lies far down, among the s bands, which pull its lower mark down to −10.4 eV, and can pull its centre too, which comes out at −3.67 eV, so neither is given as a value.", "Within 1.5 eV of the Fermi level the density of states, per eV and atom and averaged over about 0.1 eV, is highest (0.94) at −1.35 eV. It stays above half of that from −1.78 to −1.18 eV, which reaches beyond those 1.5 eV. Within 1.5 eV of the Fermi level it is lowest (0.17) at −0.80 eV."]}, "run_times": {"this_property": ["Our DFT code, r²SCAN single point with density of states (12 atoms, 6×6×6 k-mesh, 1,440-point k-mesh for the density of states): 50 s on 16 vCPUs (AMD EPYC)."]}}